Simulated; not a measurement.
{"defect": "a dangling bond on Si, backed by three N", "passivant": "S", "place": "2.0 Å into the amorphous Si₃N₄ from interface 1, Si₃N₄ under SiO₂", "stack": "SiO₂ on Si₃N₄", "series": ["one dangling bond's passivants (at H95, a dangling bond on Si, backed by three N) in a stack of SiO₂ on Si₃N₄, by the passivant", "S on the dangling bonds in a stack of SiO₂ on Si₃N₄"], "model": "The clean cell has 264 atoms and is 11.3 × 11.3 Å in the plane. It repeats 14 Å of amorphous Si₃N₄ and 12 Å of amorphous SiO₂, with no vacuum. The two glasses are one small, fully bonded network, of about 2.8 g/cm³ in the nitride and 2.3 in the oxide. 7% of the nitride's atoms are H, which its band edges and permittivity leave out. The cell is one of 48 networks that were annealed by switching bonds under a model of springs, with 11 H atoms on chosen sorts of site. The learned potential PET-MAD relaxed the lowest, and r²SCAN chose among eight for a low energy, a clean gap and a usual density. The cell was aged until 47 anneals and pushes with PET-MAD proposed nothing that r²SCAN put 0.01 eV lower. r²SCAN then relaxed its atoms and its period. A real interface has many local structures, and this is only one.", "method": "Plane-wave PAW DFT in our DFT code, with waves that fade out about a cutoff of 510 eV and end at 561, the one k-point (¼, ¼, ¼) and 0.01 eV of Gaussian smearing. The meta-GGA r²SCAN and the screened hybrid HSE06 each relaxed all the atoms, at a fixed lattice. The learned potential PET-MAD, which knows no charge, relaxed 12 starts of the bare defect and 40 with the passivant, and proposed their forms. Rough neutral single points, and then the relaxed states' orbitals, suggested which charges could be stable with the Fermi level between about -0.3 and 4.7 eV on HSE06's scale below. No charge past ±4 was tried, nor past ±2 in a cell that differs from the clean one only by an O atom or an added H. r²SCAN relaxed the likeliest forms, and any that were built by rule, with the charge +1, 0 or −1 when bare and +3, +2, +1, 0 or −1 with the passivant. In each charge that the passivated one held, it also relaxed any new form among the lowest two that another learned potential found from those forms and 32 or more distortions. For the passivated defect that search had two rounds, whose starts and forms are counted together, repeats included. The second had more and other distortions, and handed up to twice as many forms to r²SCAN. HSE06 relaxed the lowest of them, and further starts. Each charge's lowest state was then solved again with a free spin and a search for lower electronic states. A charge counts only if it stays at the defect, and its periodic images are removed by this study's own solution of Komsa and Pasquarello's model for layered dielectrics. The single points are only of the charges that HSE06 holds. So small a cell can't show a shallow level. A layer's band edges are calculated apart, in the same functional on a k-mesh, and lined up by the potential at its inner atoms. They are the bulk material's, and lack a thin layer's confinement, though a monolayer's are those of the lone sheet. A crystal's have r²SCAN's shift from spin–orbit coupling, which nothing else has, and a glass's lie in the tails of its bands. No energy has vibrations or temperature.", "known_errors": "Against 10 measured activation energies of H₂'s reaction with dangling bonds and of the H's loss, with zero-point terms, HSE06 was 0.35 eV off on average (16% of their size). That missed our marks, but beat predicting no change between like cases. The others' mean misses were: HISS 0.36 eV (17%), r²SCAN 0.39 eV (18%). At the Si and Ge of a channel, its barriers counted from H₂ in the gas were on average 0.33 eV too low (21%), and its energies to free an H atom 0.48 eV too high (18%). Some of the measured barriers count from H₂ dissolved in the oxide, which could move that first error by 0.1 eV (6%) either way. Those are all in Si, SiGe, SiC or SiO₂, and no other material's, passivant's or step's energy was checked. r²SCAN's anharmonic X–H stretches were on average 2.6% from 12 measured ones, some of them on free surfaces. That failed our check, as it did no better between like cases than predicting no change. Against 10 measured levels of dangling bonds at Si and SiC under SiO₂, HSE06 was 0.58 eV off on average (28% of the gap). That failed our check, as it did no better between like cases than predicting no change. On Si its +1/0 levels were on average 0.31 eV too low (28%), and its 0/−1 levels 0.13 eV too high (12%). On SiC those of a C adatom over a second-layer C, which may not be the measured centre, were 2.01 eV too high (62%). Against 46 measured levels of main-group defects in bulk crystals, placed in the middle of such stacks' channels, HSE06 gave a value for 43, and was 0.13 eV off on average (7% of the gap). That missed our marks, but beat predicting no change between like cases. Against 24 measured levels of transition metals placed likewise, HSE06 was 0.18 eV off on average (13% of the gap). That passed our check. Against 9 measured levels in insulators, which are less surely assigned, HSE06 gave a value for 7, and was 0.54 eV off on average (8% of the insulator's calculated gap), mostly too low. That missed our marks, but beat predicting no change between like cases. Against 36 measured valence offsets at insulators, HSE06 was 0.73 eV off on average (36% of their size), mostly too low. That missed our marks, but beat predicting no change between like cases. HSE06's isotropic hyperfine couplings were a median of 22% from 9 measured ones. That missed our marks, but beat predicting no change between like cases. This stack's HSE06 barrier for holes from amorphous Si₃N₄ into amorphous SiO₂, as a mean over its interfaces, is 0.28 eV (11%) under one laboratory's measurement. At the nitride's K centre (a dangling bond on Si with three N behind it), HSE06 had the neutral's spin on that Si, as measured, at 6 of 6 sites, and the measured negative U at 2 of 6 sites (with no value at 1). The mean of its two levels was 1.22 eV too low (27% of the gap). This is no independent check. A 4×4 k-mesh moved r²SCAN's formation energies of seven defects by up to 0.03 eV (about 1%) in a stack on Si that is 12 Å wide, and a Si vacancy's by 0.18 eV (about 5%) in one of 11 Å. The search for forms had one round unless the method says two, and it can miss a lower one, above all in a glass. After one round, a harder search put some charge over 0.1 eV lower in r²SCAN in 18 of 70 random defects, by 0.55 eV on average (19% of those formation energies) and up to 1.3. After two, a third round did so in 8 of 50 others, by 0.47 eV on average (23% of those formation energies) and up to 1.0. A state with fewer than two unpaired electrons had our DFT code's light search for lower electronic states, and its standard one lowered none of 180 such states. In 139 defects, VASP's r²SCAN levels on the same structures differed by 0.02 eV on average (0.8% of the first layer's HSE06 gap). In 73 cases drawn at random, a wider search from another seed found a passivated form over 0.1 eV lower in r²SCAN for 21, by up to 3.44 eV (74% of its binding energy). In 69 cases, VASP's r²SCAN binding energy on the same structures differed by 0.03 eV on average (0.5%).", "notes": ["The stack was built round an H atom at this site, so a larger passivant may have less room than one that was there as the insulator grew.", "In each charge the search preferred forms in which the passivant stays as a cap on that atom. One with other bonds can be lower.", "In HSE06 the passivant isn't only a cap, as it also bonds to other atoms: in charge +1, N88. Such a charge's energies aren't those of one bond.", "Bare: A level within about 1 eV of an edge of amorphous Si₃N₄ may be that of a carrier which the glass traps by itself, beside the defect.", "With the passivant: A level within about 1 eV of an edge of amorphous Si₃N₄ may be that of a carrier which the glass traps by itself, beside the defect."], "conventions": "Edges, levels and orbitals count from each functional's own valence edge of amorphous Si₃N₄, where that layer comes nearest to the bare defect. A built-in field makes that edge vary with depth, which moves any energy that changes the charge. A binding energy is what it takes to remove the passivant, and a reaction energy is negative where passivation gives energy off. A solid element has its r²SCAN structure, a dense k-mesh, and no spin unless it's Cr, Mn, Fe, Co or Ni. An energy at an edge or at mid-gap has the Fermi level there in amorphous Si₃N₄, and each defect in its lowest held charge. Atoms keep their numbers in the clean stack, added ones follow those, and z runs across the layers. Each near atom is at its periodic image nearest the defect, so a bond may cross the cell's edge. An IAO charge is an atom's charge in our DFT code's intrinsic atomic orbitals.", "band_edges_eV": {"HSE06": {"amorphous Si₃N₄": {"valence": 0.0, "conduction": 4.44}, "amorphous SiO₂": {"valence": -2.42, "conduction": 5.05}}, "HISS": {"amorphous Si₃N₄": {"valence": 0.0, "conduction": 5.27}, "amorphous SiO₂": {"valence": -2.64, "conduction": 5.9}}, "TASK": {"amorphous Si₃N₄": {"valence": 0.0, "conduction": 4.51}, "amorphous SiO₂": {"valence": -2.35, "conduction": 6.15}}, "r²SCAN": {"amorphous Si₃N₄": {"valence": 0.0, "conduction": 3.55}, "amorphous SiO₂": {"valence": -2.19, "conduction": 4.18}}}, "binding_energy_eV": {"against a free S atom": {"with both in charge +1": {"HSE06": 3.58, "HISS": 3.49, "r²SCAN": 3.65}, "with both in charge 0": {"HSE06": 3.71, "HISS": 3.68, "r²SCAN": 3.93}, "with both in charge −1": {"HSE06": 4.99, "HISS": 5.11, "r²SCAN": 5.27}, "at the valence edge": {"HSE06": 3.58, "HISS": 3.49, "r²SCAN": 3.65}, "at mid-gap": {"HSE06": 4.43, "HISS": 4.33, "r²SCAN": 4.84}, "at the conduction edge": {"HSE06": 4.99, "HISS": 5.11, "r²SCAN": 5.27}}}, "reaction_energy_at_mid-gap_eV": {"exchanging atoms with orthorhombic S₈": {"HSE06": -1.59, "HISS": -1.64, "r²SCAN": -1.89}, "from H₂S, giving off H₂": {"HSE06": -1.16, "HISS": -1.14, "r²SCAN": -1.61}}, "effect on the gap of amorphous Si₃N₄": {"bare, it has a deep level in the gap; with the passivant, it has a deep level in the gap": ["HSE06", "HISS", "TASK", "r²SCAN"]}, "lowest_held_charges_as_the_Fermi_level_rises_through_that_gap": {"bare": {"HSE06": ["+1", "0", "−1"], "HISS": ["+1", "0", "−1"], "TASK": ["+1", "0", "−1"], "r²SCAN": ["+1", "0", "−1"]}, "passivated": {"HSE06": ["+1", "0", "−1"], "HISS": ["+1", "0", "−1"], "TASK": ["+1", "0", "−1"], "r²SCAN": ["+1", "0", "−1"]}}, "charge_transition_levels_eV": {"bare": {"+1/0": {"HSE06": 1.11, "HISS": 1.52, "TASK": 0.49, "r²SCAN": 0.42}, "0/−1": {"HSE06": 2.78, "HISS": 3.42, "TASK": 2.61, "r²SCAN": 2.21}}, "passivated": {"+1/0": {"HSE06": 0.98, "HISS": 1.32, "TASK": 0.15, "r²SCAN": 0.14}, "0/−1": {"HSE06": 1.49, "HISS": 1.99, "TASK": 0.9, "r²SCAN": 0.87}}}, "agreement_of_the_functionals": {"spread_of_the_binding_energy_at_mid-gap": "0.51 eV, or 12% of HSE06's binding energy", "all_give_the_reaction_with_the_elements_one_sign": true}, "bare_at_mid-gap_in_HSE06": [{"charge": "0", "net_spin_moment_mu_B": 1, "atoms": [{"atom": "Si94", "bonds_angstrom": {"N82": 1.719, "N28": 1.722, "N33": 1.766}, "bond_angles_degrees": [97.6, 108.9, 111.4], "iao_charge": 1.12, "iao_charge_in_the_clean_stack": 1.28}], "largest_move_of_a_host_atom_angstrom": {"within 5 Å": 0.09, "beyond": 0.01}, "hirshfeld_spins": {"Si94": 0.65}, "hyperfine_couplings_MHz": [{"atom": "Si94", "isotope": "Si-29", "isotropic": -873.9, "principal_values": [-1010.9, -806.0, -804.7]}, {"atom": "N33", "isotope": "N-14", "isotropic": 34.1, "principal_values": [30.4, 30.8, 40.9]}, {"atom": "N28", "isotope": "N-14", "isotropic": 21.2, "principal_values": [18.3, 18.6, 26.6]}, {"atom": "N82", "isotope": "N-14", "isotropic": 20.0, "principal_values": [17.1, 17.4, 25.7]}], "localised_orbitals": [{"eV": 0.42, "spin": "up", "filling": 1.0, "share_on_the_near_atoms": 0.93, "largest_shares": {"Si94": 0.53, "N33": 0.09}}, {"eV": 3.48, "spin": "down", "filling": 0.0, "share_on_the_near_atoms": 0.92, "largest_shares": {"Si94": 0.55}}], "included_correction_for_periodic_images_eV": 0.0}], "passivated_in_HSE06": [{"charge": "+1", "net_spin_moment_mu_B": 0, "atoms": [{"atom": "S265", "bonds_angstrom": {"N88": 1.821, "Si94": 2.244}, "bond_angles_degrees": [97.3], "iao_charge": 0.0}, {"atom": "Si94", "bonds_angstrom": {"N82": 1.695, "N28": 1.707, "N33": 1.727, "S265": 2.244}, "bond_angles_degrees": [94.9, 100.2, 106.9, 108.6, 113.7, 128.7], "iao_charge": 1.35, "iao_charge_in_the_clean_stack": 1.28}], "new_bonds_angstrom": {"N88–S265": 1.82, "Si94–S265": 2.24}, "largest_move_of_a_host_atom_angstrom": {"within 5 Å": 0.95, "beyond": 0.07}, "localised_orbitals": [{"eV": 3.17, "spin": "both", "filling": 0.0, "share_on_the_near_atoms": 0.89, "largest_shares": {"S265": 0.44, "N88": 0.19, "Si94": 0.08}}, {"eV": 4.89, "spin": "both", "filling": 0.0, "share_on_the_near_atoms": 0.44, "largest_shares": {"Si94": 0.12, "S265": 0.12, "Si165": 0.05, "N40": 0.03}}], "included_correction_for_periodic_images_eV": 0.11}, {"charge": "0", "net_spin_moment_mu_B": 1, "atoms": [{"atom": "S265", "bonds_angstrom": {"Si94": 2.097}, "iao_charge": -0.26}, {"atom": "Si94", "bonds_angstrom": {"N82": 1.714, "N28": 1.719, "N33": 1.757, "S265": 2.097}, "bond_angles_degrees": [97.6, 106.3, 107.6, 112.2, 113.2, 118.0], "iao_charge": 1.31, "iao_charge_in_the_clean_stack": 1.28}], "new_bonds_angstrom": {"Si94–S265": 2.1}, "largest_move_of_a_host_atom_angstrom": {"within 5 Å": 0.51, "beyond": 0.07}, "hirshfeld_spins": {"S265": 0.71, "N88": 0.13}, "hyperfine_couplings_MHz": [{"atom": "S265", "isotope": "S-33", "isotropic": 23.5, "principal_values": [-55.9, -54.9, 181.3]}, {"atom": "O196", "isotope": "O-17", "isotropic": -38.0, "principal_values": [-49.3, -32.4, -32.4]}, {"atom": "N88", "isotope": "N-14", "isotropic": 29.1, "principal_values": [21.5, 21.6, 44.1]}, {"atom": "Si94", "isotope": "Si-29", "isotropic": 22.8, "principal_values": [21.0, 23.0, 24.2]}], "localised_orbitals": [{"eV": -0.84, "spin": "up", "filling": 1.0, "share_on_the_near_atoms": 0.52, "largest_shares": {"S265": 0.36}}, {"eV": -0.57, "spin": "down", "filling": 1.0, "share_on_the_near_atoms": 0.81, "largest_shares": {"S265": 0.63}}, {"eV": 1.99, "spin": "down", "filling": 0.0, "share_on_the_near_atoms": 0.95, "largest_shares": {"S265": 0.65, "N88": 0.11}}], "included_correction_for_periodic_images_eV": 0.0}, {"charge": "−1", "net_spin_moment_mu_B": 0, "atoms": [{"atom": "S265", "bonds_angstrom": {"Si94": 2.01}, "iao_charge": -0.72}, {"atom": "Si94", "bonds_angstrom": {"N28": 1.744, "N82": 1.749, "N33": 1.791, "S265": 2.01}, "bond_angles_degrees": [95.2, 104.0, 108.0, 111.1, 112.8, 122.2], "iao_charge": 1.25, "iao_charge_in_the_clean_stack": 1.28}], "new_bonds_angstrom": {"Si94–S265": 2.01}, "largest_move_of_a_host_atom_angstrom": {"within 5 Å": 0.42, "beyond": 0.1}, "localised_orbitals": [{"eV": 1.04, "spin": "both", "filling": 1.0, "share_on_the_near_atoms": 0.95, "largest_shares": {"S265": 0.75}}, {"eV": 1.31, "spin": "both", "filling": 1.0, "share_on_the_near_atoms": 0.96, "largest_shares": {"S265": 0.63}}], "included_correction_for_periodic_images_eV": 0.17, "near_atoms_angstrom": {"Si94": [0.71, 0.39, 0.52], "S265": [-0.77, -0.23, -0.69], "N33": [1.99, -0.85, 0.66], "N28": [1.73, 1.59, -0.23], "H89": [0.22, -1.98, -1.31], "N82": [0.39, 1.04, 2.11], "Si151": [2.34, -1.4, -0.96], "O196": [-2.24, 1.68, 0.87], "N88": [1.12, -2.4, -1.57], "H83": [0.96, 1.87, 2.25], "Si111": [2.32, 1.48, -1.83], "O209": [-1.76, -0.32, 2.81], "N27": [2.68, -0.16, -2.21], "Si110": [-0.76, 0.87, 3.34], "Si109": [3.24, -0.48, 1.76], "Si128": [3.28, 2.11, 0.32], "N64": [-3.62, 1.07, -1.7], "N4": [-2.21, -0.55, -3.77], "N72": [4.14, 0.93, 1.27]}}], "higher_forms_with_the_passivant": {"charge +1": {"r²SCAN": [{"eV_higher": 0.61, "net_spin_moment_mu_B": 0, "new_bonds_angstrom": {"N88–S265": 1.85, "Si94–S265": 2.24}}, {"eV_higher": 1.01, "net_spin_moment_mu_B": 0, "new_bonds_angstrom": {"Si94–S265": 2.16, "O196–S265": 1.82}}]}, "charge 0": {"r²SCAN": [{"eV_higher": 1.15, "net_spin_moment_mu_B": 1, "new_bonds_angstrom": {"H89–S265": 1.35, "Si94–S265": 2.15}, "broken_bonds_angstrom": {"N88–H89": 2.37}}]}, "charge −1": {"r²SCAN": [{"eV_higher": 1.06, "net_spin_moment_mu_B": 0, "new_bonds_angstrom": {"N28–H83": 1.03, "Si94–S265": 2.03}, "broken_bonds_angstrom": {"N82–H83": 2.79}}]}}, "charges_tried_and_not_held_with_the_passivant": {"r²SCAN": {"+3": "a hole lay in the stack's own filled states, wholly or in part", "+2": "a hole lay in the stack's own filled states, wholly or in part"}}, "run_times": ["r²SCAN relaxation in our DFT code, 25 runs (263 to 264 atoms): 37 to 639 s each on 16 vCPUs (AMD EPYC, AMD EPYC 9755, Intel Xeon, Intel Xeon 6975P-C).", "search of the defect's forms with the learned potential PET-MAD, 3 runs (263 to 264 atoms): 323 to 405 s each on 16 vCPUs (AMD EPYC).", "r²SCAN single point with a search for lower states in our DFT code, 7 runs (263 to 264 atoms): 89 to 241 s each on 16 vCPUs (AMD EPYC, Intel Xeon).", "r²SCAN rough single points on the proposed forms in our DFT code, 3 runs (263 to 264 atoms): 17 to 85 s each on 16 vCPUs (AMD EPYC, Intel Xeon 6975P-C).", "HSE06 relaxation in our DFT code (264 atoms): 22 s on one H200.", "HSE06 single point with a search for lower states in our DFT code, 4 runs (263 to 264 atoms): 28 to 32 s each on one H200.", "HSE06 relaxation in our DFT code, 6 runs (263 to 264 atoms): 174 to 3,728 s each on 16 vCPUs (AMD EPYC, Intel Xeon).", "HISS single point with a search for lower states in our DFT code (263 atoms): 49 s on one H100.", "HISS single point with a search for lower states in our DFT code, 3 runs (263 to 264 atoms): 43 to 62 s each on one H200.", "TASK single point with a search for lower states in our DFT code, 7 runs (263 to 264 atoms): 89 to 248 s each on 16 vCPUs (AMD EPYC, Intel Xeon).", "relaxations with a learned potential, and not DFT, 6 runs (264 atoms): 6 to 15 s each on one shared H100.", "HSE06 single point with a search for lower states in our DFT code, 3 runs (264 atoms): 399 to 748 s each on 32 vCPUs (AMD EPYC, AMD EPYC 9755).", "HISS single point with a search for lower states in our DFT code, 3 runs (264 atoms): 619 to 1,062 s each on 32 vCPUs (AMD EPYC, Intel Xeon)."]}